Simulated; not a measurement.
{"formula": "MgCO3", "space_group": "R-3c", "property": "the cohesive energy, and the share of it that comes from correlation", "method": {"name": "AFQMC on cohesion, starting from the crystal as relaxed in r²SCAN", "program": "Our DFT code; VASP 6.6.1", "as_run": ["Our DFT code calculated the energy by auxiliary-field quantum Monte Carlo (AFQMC) for the structure that r²SCAN relaxed, in a supercell of 10 atoms at one k-point, with a basis made from PBEsol's orbitals. VASP carried it to the infinite crystal by the random-phase approximation (RPA) on Hartree–Fock orbitals."], "by_quantity": ["cohesive energy: AFQMC"], "in_general": "Auxiliary-field quantum Monte Carlo (AFQMC), without a constraint, in a supercell of up to 168 electrons, carried to the infinite crystal by Hartree–Fock and the random-phase approximation (RPA). It leaves out vibrations and spin–orbit coupling. Our DFT code does the random walk, with harder atomic datasets than a ground state's, at their own cutoff. VASP gives Hartree–Fock and the RPA. Our own scripts choose the supercells, extrapolate in the basis and the k-mesh, and add the parts.", "caveats": ["The error is judged from tests against measurements, the walk's noise and the supercell's shape."]}, "notes": ["Our DFT code calculated the energy by auxiliary-field quantum Monte Carlo (AFQMC) for the structure that r²SCAN relaxed, in a supercell of 10 atoms at one k-point, with a basis made from PBEsol's orbitals. VASP carried it to the infinite crystal by the random-phase approximation (RPA) on Hartree–Fock orbitals.", "The error is judged from tests against measurements, the walk's noise and the supercell's shape. Much of it cancels between two forms of one formula, whose corrections have differed by about 0.02 eV per atom in our runs. The walk had 156 orbitals, and was carried to a complete basis by walking with more for each electron in the same cell. The last part of that way is by a rule that we fitted on smaller crystals and free atoms. It adds 0.37 eV per atom to the crystal's energy, which the free atoms' calculated part largely cancels."], "caution": "Some of these results are doubtful; see the notes after them.", "structure": {"cell": {"a": 4.636, "c": 14.949}, "sites": [["Mg", "6b", 0, 0, 0], ["C", "6a", 0, 0, 0.25], ["O", "18e", 0.277, 0, 0.25]], "relaxed_in": "r²SCAN", "starting_structure": "a measured one from the Crystallography Open Database"}, "values": {"cohesive_energy_by_AFQMC_in_eV_per_atom": 5.71, "correction_by_AFQMC_to_the_cohesive_energy_in_eV_per_atom": -0.07, "share_of_the_cohesive_energy_that_comes_from_correlation_in_%": 33}, "notes_on_the_results": {"notes": ["Cohesive energy by AFQMC: 5.71 ± 0.08 eV per atom, from free atoms that are calculated in the same way, without zero-point motion.", "r²SCAN itself gives 5.78 eV per atom, so the correction by AFQMC is −0.07 ± 0.08.", "That correction is no more than its error, so it doesn't settle whether the two methods disagree.", "On the same structure, Hartree–Fock gives 3.81 eV per atom, and with the RPA's correlation on its orbitals it gives 5.32. The walk adds 0.39 to that, since the RPA overstates the free atoms' correlation more than the crystal's. So correlation gives 33 ± 1% of the cohesive energy."], "on_the_method": {"uncertainty_of_the_calculation": {"cohesive energy": "0.08 eV per atom"}}}, "run_times": {"this_calculation": ["Our DFT code, PBEsol ground state (10 atoms, 48 k-points): 6 s on 4 vCPUs (Intel Xeon).", "Our DFT code, free-projection AFQMC energy with its PBEsol orbitals (10 atoms, 1 k-point, 48 correlated electrons, 156 orbitals, statistical error of 0.7 meV per atom): 6.8 min on 16 vCPUs (Intel Xeon).", "Our DFT code, free-projection AFQMC energy with its PBEsol orbitals (10 atoms, 1 k-point, 48 correlated electrons, 288 orbitals, statistical error of 0.8 meV per atom): 6.9 min on 32 vCPUs (AMD EPYC)."]}}